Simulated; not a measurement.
{"material": "amorphous SiO₂/largely crystalline HfO₂ with an oxide layer of 75% Lu and 25% Nb", "family": "dipole layers between amorphous silica and largely crystalline hafnia", "design": {"dopant": "Lu", "codopant": "Nb", "share": 25}, "added_cations_1e14_per_cm2": {"Lu": 5.44, "Nb": 1.81}, "method": "Learned potentials made this structure. NEP89 quenched the two films, and PET-MAD relaxed them, and then, with every mass set to 25 u, melted the middle of the stack at 5000 K, held it at 3200 K for 4.5 ps, cooled it to 1400 K in 9 ps and then to 100 K, and relaxed it. r²SCAN at 500 eV (PAW, Γ point, dipole correction) then relaxed it for up to 12 steps, towards 0.12 eV/Å. Atoms tagged 0 stayed where the potentials put them, and those tagged 2 moved as one body. The undoped stacks' and crystalline oxides' values were calculated beforehand in the DFT code, with the same PAW files. A threshold shift is the vacuum step of a blank, which is the same stack with a layer of HfO₂, less this stack's.", "check_against_measurements": "This method missed its check: for six elements, differences between mean shifts were 0.32 V off, where 0.25 was allowed and predicting no change gives 0.44. That supports a large change's direction, and not its size. The other quantities are unchecked. No measured shift was compared for Lu. No measured shift was compared for Nb.", "limits": "There is no silicon channel, gate metal or fixed charge, and the layer was put at the interface by hand. The potentials have no explicit long-range electrostatics. PET-MAD's energies favour large dipoles more than r²SCAN's do, so it probably exaggerates differences between layers. The slab's free faces can set its gap. The melt's height is fixed by an assumed volume for each oxide, which the added thickness mostly repeats.", "note": "This is one small glass. Its step scatters from glass to glass by 0.6 to 1.2 V, depending on the layer, so only the mean of many is a prediction. A state's shares are as the DFT code divides it among the atoms, and another division would give other shares.", "zero_of_the_shifts": "The blank only adds HfO₂ to HfO₂, which should shift nothing, yet its vacuum step lies 0.26 ± 0.05 V from that of the stack with no layer, for an unknown cause. So the zero of these shifts is unsure by about that much, and those from the blank were mostly more negative than the measured ones. This layer's mean shift is negative from the blank and positive from the stack with no layer, so the calculation doesn't show which way it moves a threshold.", "threshold_shift_of_all_cells_V": {"mean": -0.088, "standard_error": 0.078, "cells": 126, "mean_from_the_stack_with_no_layer": 0.186}, "r2SCAN": {"vacuum_step_hafnia_less_silica_eV": -2.047, "slab_gap_eV": 3.231, "highest_filled_state_shares": {"O": 0.93, "Si": 0.03, "Hf": 0.0, "Nb": 0.0, "Lu": 0.04}, "lowest_empty_state_shares": {"O": 0.35, "Si": 0.0, "Hf": 0.08, "Nb": 0.57, "Lu": 0.0}, "threshold_shift_V": 0.944, "largest_force_left_eV_per_angstrom": 0.048, "dopants": {"Lu": {"effective_coordination_number": 5.37, "oxygen_bond_angstrom": 2.205, "share_of_its_oxygens_on_Si": 0.59, "share_of_its_oxygens_on_Hf": 0.52}, "Nb": {"effective_coordination_number": 5.05, "oxygen_bond_angstrom": 1.946, "share_of_its_oxygens_on_Si": 0.09, "share_of_its_oxygens_on_Hf": 0.73}}, "Si_O_Si_bridges": 38, "oxygens_on_one_Si": 20, "O_O_bonds": 0}, "structure_from_the_learned_potentials": {"cell_angstrom": [10.5, 10.5, 29.0], "elements": "O Si O Si O O Si Si O Si O Si O O O O Si O O O O Si Si O O O Si O O O O O Si O O O O Si O O O O Si O O Si Si Si O O O Si O O Si O O O O O O Si Si O O O O O Si Si Si Si O O O O O Hf O Hf O Hf O O O O Hf O O O Hf O O O Hf Hf O O O O O Hf O O O Hf O O O O O Hf Hf Hf Hf Hf Hf O O Hf O O O O Hf Hf O Hf O O Hf O Hf O O O O Hf Hf Hf O O O O O O O Nb Lu Lu O O O O Nb Lu O O Lu O O Lu O Lu O O", "tags": "1100011110000011101010000110011010101000100101000000110010011111111111001212111211112212122112111112212212221221121221222122121222221111221212111111111111111111111111", "positions_angstrom": [[9.846, 9.338, 11.306], [5.732, 9.009, 13.839], [5.775, 4.204, 5.431], [0.482, 7.724, 6.074], [7.397, 4.171, 7.441], [3.143, 4.004, 9.875], [5.554, 10.266, 10.96], [10.267, 4.44, 15.541], [6.657, 0.523, 17.786], [7.151, 4.893, 5.994], [1.87, 5.605, 8.309], [2.647, 4.184, 8.32], [4.549, 8.046, 6.332], [10.038, 4.964, 7.306], [7.063, 2.677, 9.524], [5.514, 5.531, 10.584], [5.765, 6.912, 9.783], [0.224, 9.252, 5.53], [7.228, 7.717, 9.768], [6.677, 8.81, 7.445], [4.781, 3.58, 11.859], [1.114, 0.074, 5.982], [10.056, 5.0, 5.674], [2.691, 8.866, 8.235], [0.391, 0.531, 7.35], [0.026, 6.858, 11.963], [4.062, 4.801, 11.01], [0.072, 7.45, 7.65], [1.223, 1.496, 5.201], [10.249, 5.69, 9.792], [9.087, 1.63, 11.994], [8.544, 4.627, 5.17], [3.21, 8.827, 9.796], [0.797, 4.043, 5.194], [0.754, 4.464, 12.178], [3.434, 2.932, 5.485], [6.717, 10.159, 9.797], [5.918, 7.465, 6.963], [4.088, 4.281, 7.584], [10.306, 6.548, 5.192], [3.177, 5.802, 11.852], [8.363, 1.619, 7.536], [0.286, 5.98, 8.33], [8.681, 4.691, 11.615], [2.669, 10.062, 6.036], [0.42, 0.447, 16.187], [9.507, 0.617, 8.158], [7.537, 9.067, 8.791], [5.611, 6.534, 8.255], [2.092, 7.518, 6.022], [8.942, 9.605, 8.263], [4.738, 3.371, 6.388], [5.636, 1.244, 11.708], [9.937, 0.985, 9.684], [7.131, 2.637, 7.925], [1.788, 3.089, 7.448], [9.85, 3.362, 14.48], [5.706, 2.26, 7.158], [6.842, 6.506, 6.026], [5.217, 2.447, 14.053], [4.013, 10.171, 10.349], [10.013, 0.491, 11.238], [4.554, 2.144, 12.612], [4.422, 7.789, 10.077], [5.935, 7.459, 14.352], [5.781, 9.228, 12.207], [1.388, 8.479, 13.125], [1.821, 8.502, 10.584], [0.613, 8.367, 11.691], [10.115, 5.35, 11.385], [1.808, 2.898, 5.81], [3.081, 8.616, 6.67], [5.329, 2.722, 19.594], [1.972, 9.087, 23.826], [0.872, 0.769, 17.766], [5.472, 9.085, 23.822], [3.633, 8.12, 17.876], [0.216, 7.179, 19.791], [2.089, 8.132, 19.942], [3.723, 2.688, 23.388], [9.316, 0.361, 16.197], [3.812, 1.528, 19.73], [9.076, 8.18, 20.189], [5.414, 5.599, 20.171], [3.725, 4.157, 21.997], [7.224, 4.156, 22.006], [7.091, 1.51, 19.512], [1.981, 6.644, 23.771], [5.532, 0.189, 20.144], [0.222, 4.16, 22.01], [7.221, 2.683, 23.393], [1.076, 1.226, 14.921], [5.654, 8.776, 16.584], [8.971, 6.643, 23.778], [3.684, 6.746, 19.683], [0.334, 1.569, 19.625], [1.924, 0.254, 20.114], [5.427, 5.917, 16.496], [1.85, 5.566, 20.154], [1.976, 3.836, 23.818], [7.226, 1.431, 21.806], [4.248, 7.357, 15.742], [3.73, 6.685, 21.812], [0.214, 1.434, 21.812], [3.094, 1.576, 12.838], [5.475, 5.274, 22.294], [0.22, 9.406, 22.012], [7.225, 6.684, 21.815], [3.741, 5.402, 14.567], [3.72, 9.405, 22.005], [8.97, 3.835, 23.826], [8.95, 4.647, 18.421], [1.73, 4.422, 18.337], [3.723, 7.936, 23.399], [2.089, 9.481, 18.41], [0.222, 7.939, 23.406], [8.972, 5.276, 22.302], [1.211, 9.492, 15.992], [5.473, 1.392, 23.758], [7.222, 7.936, 23.402], [3.721, 1.43, 21.806], [9.012, 5.646, 20.173], [7.224, 9.403, 22.008], [5.473, 6.641, 23.772], [7.702, 9.726, 16.394], [0.22, 2.688, 23.396], [6.874, 9.907, 14.578], [5.473, 0.019, 22.289], [0.224, 6.686, 21.82], [8.97, 9.087, 23.83], [1.97, 0.023, 22.295], [5.469, 3.833, 23.819], [7.391, 7.251, 19.774], [4.931, 3.322, 16.658], [7.601, 3.241, 18.638], [2.308, 2.729, 19.273], [1.97, 1.396, 23.763], [8.97, 0.023, 22.296], [0.364, 7.54, 16.309], [1.975, 5.276, 22.296], [10.417, 3.411, 19.065], [8.968, 1.392, 23.769], [9.002, 0.829, 19.922], [3.825, 0.177, 18.202], [4.147, 9.198, 14.34], [7.392, 6.001, 18.154], [0.135, 5.928, 14.922], [5.417, 9.378, 18.366], [7.388, 6.32, 15.759], [0.518, 2.499, 13.068], [5.373, 8.076, 19.776], [8.919, 4.81, 16.411], [2.245, 7.212, 15.593], [0.9, 0.615, 12.068], [5.1, 4.127, 15.033], [2.293, 10.293, 13.796], [0.24, 6.017, 18.02], [6.777, 4.682, 14.562], [1.9, 6.187, 13.465], [0.361, 8.484, 18.13], [7.319, 8.777, 18.372], [5.627, 4.485, 18.311], [8.858, 8.018, 15.997], [7.46, 3.034, 11.455], [1.015, 3.989, 16.505], [3.516, 5.317, 18.246]]}, "structure_after_r2SCAN": {"cell_angstrom": [10.5, 10.5, 29.0], "elements": "O Si O Si O O Si Si O Si O Si O O O O Si O O O O Si Si O O O Si O O O O O Si O O O O Si O O O O Si O O Si Si Si O O O Si O O Si O O O O O O Si Si O O O O O Si Si Si Si O O O O O Hf O Hf O Hf O O O O Hf O O O Hf O O O Hf Hf O O O O O Hf O O O Hf O O O O O Hf Hf Hf Hf Hf Hf O O Hf O O O O Hf Hf O Hf O O Hf O Hf O O O O Hf Hf Hf O O O O O O O Nb Lu Lu O O O O Nb Lu O O Lu O O Lu O Lu O O", "tags": "1100011110000011101010000110011010101000100101000000110010011111111111001212111211112212122112111112212212221221121221222122121222221111221212111111111111111111111111", "positions_angstrom": [[9.759, 9.433, 11.267], [5.692, 9.189, 13.666], [5.775, 4.204, 5.431], [0.482, 7.724, 6.074], [7.397, 4.171, 7.441], [3.146, 4.012, 9.875], [5.529, 10.397, 10.832], [10.202, 4.687, 15.323], [6.584, 0.855, 17.492], [7.151, 4.893, 5.994], [1.87, 5.605, 8.309], [2.647, 4.184, 8.32], [4.549, 8.046, 6.332], [10.038, 4.964, 7.306], [7.058, 2.706, 9.527], [5.506, 5.586, 10.583], [5.746, 6.965, 9.774], [0.224, 9.252, 5.53], [7.216, 7.752, 9.783], [6.677, 8.81, 7.445], [4.725, 3.72, 11.899], [1.114, 0.074, 5.982], [10.056, 5.0, 5.674], [2.691, 8.866, 8.235], [0.391, 0.531, 7.35], [-0.044, 6.985, 11.85], [4.033, 4.891, 10.967], [0.072, 7.45, 7.65], [1.223, 1.496, 5.201], [10.201, 5.679, 9.76], [9.037, 1.721, 11.952], [8.544, 4.627, 5.17], [3.202, 8.896, 9.775], [0.797, 4.043, 5.194], [0.768, 4.629, 12.136], [3.434, 2.932, 5.485], [6.71, 10.229, 9.709], [5.918, 7.465, 6.963], [4.088, 4.281, 7.584], [10.306, 6.548, 5.192], [3.14, 5.95, 11.72], [8.363, 1.619, 7.536], [0.286, 5.98, 8.33], [8.669, 4.782, 11.63], [2.669, 10.062, 6.036], [0.369, 0.745, 15.979], [9.507, 0.617, 8.158], [7.537, 9.067, 8.791], [5.611, 6.534, 8.255], [2.092, 7.518, 6.022], [8.942, 9.605, 8.263], [4.738, 3.371, 6.388], [5.586, 1.366, 11.613], [9.938, 1.052, 9.658], [7.131, 2.637, 7.925], [1.788, 3.089, 7.448], [9.775, 3.569, 14.308], [5.706, 2.26, 7.158], [6.842, 6.506, 6.026], [5.165, 2.521, 14.008], [3.992, 10.274, 10.239], [9.952, 0.576, 11.204], [4.518, 2.238, 12.557], [4.414, 7.858, 10.056], [5.919, 7.649, 14.157], [5.754, 9.342, 12.048], [1.295, 8.589, 13.076], [1.8, 8.633, 10.571], [0.552, 8.488, 11.627], [10.083, 5.453, 11.355], [1.808, 2.898, 5.81], [3.081, 8.616, 6.67], [5.3, 3.057, 19.355], [1.945, 9.499, 23.568], [0.811, 1.076, 17.545], [5.445, 9.497, 23.564], [3.596, 8.457, 17.635], [0.175, 7.531, 19.529], [2.056, 8.501, 19.711], [3.696, 3.1, 23.13], [9.272, 0.654, 15.953], [3.779, 1.874, 19.462], [9.055, 8.55, 19.928], [5.378, 5.978, 19.916], [3.698, 4.569, 21.739], [7.198, 4.568, 21.748], [7.05, 1.831, 19.22], [1.954, 7.056, 23.513], [5.494, 0.546, 19.888], [0.195, 4.572, 21.752], [7.195, 3.095, 23.135], [1.086, 1.533, 14.766], [5.664, 8.982, 16.373], [8.945, 7.055, 23.52], [3.646, 7.113, 19.424], [0.304, 1.939, 19.378], [1.9, 0.628, 19.867], [5.445, 6.135, 16.253], [1.826, 5.933, 19.89], [1.949, 4.248, 23.56], [7.199, 1.843, 21.549], [4.208, 7.554, 15.572], [3.704, 7.098, 21.554], [0.188, 1.846, 21.554], [3.052, 1.685, 12.718], [5.448, 5.687, 22.036], [0.193, 9.818, 21.754], [7.198, 7.096, 21.558], [3.704, 5.597, 14.418], [3.694, 9.818, 21.748], [8.943, 4.247, 23.568], [8.91, 4.989, 18.198], [1.709, 4.777, 18.071], [3.697, 8.349, 23.141], [2.048, 9.816, 18.179], [0.195, 8.351, 23.148], [8.945, 5.688, 22.044], [1.152, 9.787, 15.748], [5.447, 1.804, 23.5], [7.196, 8.348, 23.144], [3.694, 1.843, 21.548], [8.988, 6.023, 19.932], [7.198, 9.815, 21.75], [5.447, 7.054, 23.514], [7.668, 10.002, 16.148], [0.194, 3.1, 23.138], [6.799, 10.154, 14.36], [5.446, 0.431, 22.031], [0.198, 7.098, 21.562], [8.943, 9.499, 23.572], [1.944, 0.435, 22.037], [5.443, 4.246, 23.561], [7.364, 7.631, 19.509], [4.877, 3.58, 16.505], [7.564, 3.583, 18.408], [2.289, 3.083, 18.987], [1.944, 1.808, 23.505], [8.944, 0.435, 22.038], [0.304, 7.819, 16.066], [1.948, 5.688, 22.038], [10.397, 3.78, 18.842], [8.942, 1.805, 23.511], [8.97, 1.204, 19.68], [3.782, 0.505, 17.94], [4.103, 9.342, 14.174], [7.38, 6.366, 17.907], [0.038, 6.18, 14.705], [5.364, 9.716, 18.089], [7.371, 6.544, 15.46], [0.463, 2.648, 12.94], [5.333, 8.448, 19.523], [8.863, 5.042, 16.199], [2.2, 7.429, 15.452], [0.844, 0.692, 12.02], [5.06, 4.296, 14.844], [2.22, 10.436, 13.689], [0.189, 6.34, 17.762], [6.732, 4.83, 14.336], [1.882, 6.342, 13.341], [0.34, 8.801, 17.871], [7.302, 9.175, 18.162], [5.616, 4.824, 18.085], [8.788, 8.289, 15.776], [7.399, 3.149, 11.46], [0.984, 4.283, 16.264], [3.484, 5.7, 17.97]]}, "run_times": ["melt and quench of 2 cells with the learned potential PET-MAD, 64 runs (166 atoms): 3,004 to 6,030 s each on 4 vCPUs (AMD EPYC).", "r²SCAN relaxation, 127 runs (166 atoms): 113 to 1,209 s each on 16 vCPUs (AMD EPYC, Intel Xeon).", "HSE06 single point, 4 runs (166 atoms): 428 to 587 s each on 16 vCPUs (AMD EPYC)."]}